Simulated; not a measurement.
{"formula": "Pb5S2I6", "space_group": "C2/m", "property": "relaxed structure and ground state", "method": {"name": "AM05", "program": "VASP 6.6.1", "in_general": "The crystal is relaxed with density functional theory in VASP, a plane-wave PAW code, using AM05, a GGA functional, with spin. DFT starts from a learned potential's guess (PET-MAD or PET-OMat) where that lies near the starting structure, and from the starting structure too where the guess goes far. A few collinear magnetic orders are tried wherever a moment survives, and the relaxation keeps the starting symmetry unless such an order lowers it. All this is at 0 K, for perfectly ordered crystals, without zero-point energy, spin–orbit coupling, a Hubbard U or long-range dispersion forces. VASP gives the energies, forces and stresses, and our own optimiser moves the atoms and the cell, with the stress corrected for the finite cutoff.", "caveats": ["Spin–orbit coupling, which is left out, may narrow this gap. In our tests on 186 insulators with lead, pooled over methods from PBE and r²SCAN to hybrids and G₀W₀, it took 0.3 eV off the gap in the median, and up to 1.4."]}, "structure": {"cell": {"a": 14.816, "b": 4.44, "c": 14.865, "beta": 98.84}, "sites": [["Pb", "2a", 0, 0, 0], ["Pb", "4i", 0.1314, 0, 0.4652], ["Pb", "4i", 0.2118, 0, 0.755], ["S", "4i", 0.2809, 0, 0.5957], ["I", "4i", 0.132, 0, 0.1972], ["I", "4i", 0.3756, 0, 0.0753], ["I", "4i", 0.4244, 0, 0.3645]], "relaxed_in": "AM05", "starting_structure": "a measured one from the Crystallography Open Database", "before_relaxation": {"space_group": "C2/m", "cell": {"a": 14.338, "b": 4.437, "c": 14.552, "beta": 98.04}, "sites": [["Pb", "2a", 0, 0, 0], ["Pb", "4i", 0.1266, 0, 0.4633], ["Pb", "4i", 0.2164, 0, 0.7606], ["S", "4i", 0.2803, 0, 0.5943], ["I", "4i", 0.1185, 0, 0.2043], ["I", "4i", 0.3637, 0, 0.064], ["I", "4i", 0.4266, 0, 0.3565]]}}, "values": {"volume_Å3_per_atom": 37.17, "density_g_per_cm3": 6.4, "band_gap_eV": 1.83, "least_direct_gap_eV": 1.83, "magnetic_order": "none"}, "measured": ["Measured at an unlisted temperature: a = 14.338 Å, b = 4.437 Å, c = 14.552 Å and β = 98.04° (Zeitschrift für Naturforschung B 25, 223, 1970; COD 7222854). The relaxed volume is 5.4% larger. In the measured cell, the relaxed fractional coordinates put every atom within 0.24 Å of its measured place."], "notes_on_the_results": {"notes": ["Relaxed Pb₅S₂I₆: space group C2/m, 13 atoms in the primitive cell, 37.17 Å³ per atom, 6.40 g/cm³", "Neighbours: Pb1 has 6 I (4 at 3.20 and 2 at 3.26 Å) [PbI₆ octahedron]. Pb2 has 3 S (1 at 2.71 and 2 at 2.79 Å) and 5 I (2 at 3.56, 2 at 3.89 and 1 at 3.99 Å). Pb3 has 1 S at 2.72 Å and 6 I (2 at 3.21, 2 at 3.33 and 2 at 3.74 Å). S has 4 Pb (1 at 2.71, 1 at 2.72 and 2 at 2.79 Å). I1 has 3 Pb (2 at 3.21 and 1 at 3.26 Å). I2 has 4 Pb (2 at 3.20 and 2 at 3.74 Å, the nearest two 88° apart). I3 has 6 Pb (2 at 3.33, 2 at 3.56 and 2 at 3.89 Å).", "The strongest bonds, judged by their lengths, form layers, and the shortest contact between those is Pb–I at 3.74 Å.", "Elemental S couldn't be calculated in AM05, so there is no formation energy.", "Magnetism: no moments survive from a start with parallel spins.", "Band gap (AM05): 1.83 eV, direct, at the zone-boundary point k = (1, 0, 0). Spin–orbit coupling, which is left out, may narrow this gap. In our tests on 186 insulators with lead, pooled over methods from PBE and r²SCAN to hybrids and G₀W₀, it took 0.3 eV off the gap in the median, and up to 1.4. Here k is in the reciprocal axes of the conventional cell."]}, "run_times": {"this_calculation": ["VASP, AM05 single point (13 atoms, 15 k-points, spin-polarised, light settings): 64 s on 16 vCPUs (AMD EPYC).", "The learned potential PET-OMat, finite-difference Hessian to precondition DFT's relaxation, 2 runs (13 atoms): 8 to 9 s each on 4 vCPUs (AMD EPYC).", "VASP, AM05 relaxation, 2 runs (13 atoms): 4.5 min (48 k-points, 3 steps) and 9.3 min (15 k-points, 5 steps) on 16 vCPUs (AMD EPYC).", "VASP, AM05 single point with band energies (13 atoms, 25 k-points, bands at 68 k-points): 4.2 min on 16 vCPUs (AMD EPYC).", "Together these used 5.1 vCPU-hours."]}}